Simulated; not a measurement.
{"formula": "Nb0.75Ta0.25As", "space_group": "I4_1md", "property": "random alloy", "of": {"alloy": "Nb1-xTaxAs", "x": 0.25}, "method": {"name": "r²SCAN on a special quasirandom cell of 120 atoms, at 0 K and without the entropy of mixing", "program": "The DFT code, and icet 4.0 for the arrangement", "known_error": "We have no test on such alloys, and in our tests on six alloys of two metals, the mixing energy missed the measured or fitted one by 17 meV per atom on average, and by 48 in Cu–Au."}, "notes": ["Neither end member was found to have moments, and the cell was calculated without spin.", "The distances are means over each shared site's 6 nearest atoms.", "The formation energy is relative to bcc Nb, bcc Ta and black As (not its usual form).", "Our list of phases has no other structure of this formula, so none was compared."], "values": {"mixing_energy_meV_per_atom": -1.1, "interaction_parameter_eV_per_shared_site": -0.012, "formation_energy_eV_per_atom": -0.754, "density_g_per_cm3": 9.0, "volume_Å3_per_atom": 17.52, "volume_above_vegards_law_percent": 0.0, "mean_nearest_neighbour_distances_Å": {"Nb–As": 2.63, "Ta–As": 2.62}}, "structure": {"cell": {"a": 3.454, "c": 11.746}, "sites": [[{"Nb": 0.75, "Ta": 0.25}, "4a", 0, 0, 0], ["As", "4a", 0, 0, 0.4177]], "relaxed_in": "r²SCAN", "starting_structure": "one between the relaxed NbAs and TaAs, both begun in the structure of NbAs, which is a measured one from the Crystallography Open Database"}, "ground_state": {"method": "r²SCAN", "program": "dft", "energy_above_hull_meV_per_atom": 0}, "notes_on_the_results": {"notes": ["The mixing energy takes the end members on the cell's own k-points, and would be −1.3 meV per atom with them on their usual meshes. In our tests on small cells of metals, the k-points left errors of up to 4 meV per atom in the mixing energy.", "The structure is the supercell's average, in NbAs's symmetry, and the atoms lie up to 0.01 Å from its sites. A learned potential took the relaxation's first steps, and DFT finished it."]}, "run_times": {"this_property": ["r²SCAN single point, 11 runs (4 atoms): from 4 s (512 k-points, light settings) to 43 s (512 k-points, spin-polarised, light settings) on 4 vCPUs, summing to 2.3 min.", "r²SCAN single point (120 atoms, 60 k-points): 47 min on 32 vCPUs (AMD EPYC).", "r²SCAN single point, 2 runs (4 atoms, 1,800 k-points): 11 to 23 s each on 16 vCPUs.", "r²SCAN relaxation, 3 runs (4 atoms): from 11 s (243 k-points, 5 steps) to 32 s (243 k-points, 6 steps) on 4 vCPUs, summing to 59 s.", "r²SCAN relaxation, 3 runs: from 29 s (4 atoms, 3,087 k-points, 5 steps) to 22 min (120 atoms, 2×2×2 k-mesh, 4 steps) on 16 vCPUs, summing to 23 min.", "r²SCAN single point with band energies, 7 runs (4 atoms): from 3 s (30 k-points, bands at 5 k-points) to 17 s (800 k-points, bands at 283 k-points) on 4 vCPUs, summing to 59 s.", "r²SCAN single point with band energies, 2 runs (4 atoms, 800 k-points, bands at 849 k-points): 8 to 14 s each on 16 vCPUs.", "The learned potential PET-MAD, first guess at the structure, which DFT may not use (4 atoms): 14 s on 4 vCPUs (AMD EPYC).", "The learned potential PET-MAD, relaxations of the shaken end members, with the choice of their supercell (120 atoms): 73 s on 4 vCPUs (AMD EPYC).", "HSE06 single point with band energies, 3 runs (4 atoms, bands at 5 k-points): from 27 s to 55 s (both of those: 243 k-points) on 16 vCPUs, summing to 1.9 min.", "icet and the learned potential PET-MAD, search for a special quasirandom structure, and its relaxation to start DFT from (120 atoms): 48 s on 4 vCPUs (AMD EPYC).", "r²SCAN+SOC single point with band energies (4 atoms, 30 k-points, bands at 5 k-points): 13 s on 4 vCPUs (AMD EPYC).", "Together these used 33 vCPU-hours.", "Its runs, timed or not, include those on its pure end members."]}}